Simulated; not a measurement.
{"formula": "NiCr2O4", "space_group": "Ima2", "property": "a calculation that gave no result", "of": {"calculation": "piezoelectricity"}, "method": {"name": "piezoelectricity, for the crystal as relaxed in r²SCAN+U (U = 2.4 eV on Ni and 1 eV on Cr)", "program": "dft"}, "notes": ["Perturbation theory here doesn't take r²SCAN+U with spin. So this calculation moves atoms for the vibrations and the Born charges, and takes the electronic permittivity from HSE06, or failing that from PBEsol. It also repeats the whole in PBEsol, for comparison.", "The remaining notes are on the crystal's structure and ground state.", "In our tests on oxides, the gap in r²SCAN with a U missed measured ones by 0.5 eV on average, and was about as often too wide as too narrow.", "r²SCAN+U can choose the wrong magnetic order, or give one to a crystal that really has none."], "caution": "The crystal's structure or ground state is in some doubt; see the notes after the results.", "structure": {"cell": {"a": 6.063, "b": 8.172, "c": 5.83}, "sites": [["Ni", "4b", 0.25, 0.1336, 0], ["Cr", "4a", 0, 0, 0.4994], ["Cr", "4b", 0.25, 0.7484, 0.2444], ["O", "4b", 0.25, 0.5045, 0.224], ["O", "4b", 0.25, 0.5085, 0.7734], ["O", "8c", 0.0291, 0.7428, 0.9958]], "relaxed_in": "r²SCAN+U (U = 2.4 eV on Ni and 1 eV on Cr)", "starting_structure": "a measured one from the Crystallography Open Database"}, "ground_state": {"method": "r²SCAN+U", "program": "dft", "energy_above_hull_meV_per_atom": 22, "magnetic_order": "antiferromagnetic", "kind_of_order_is_decided_in_this_method": false}, "notes_on_the_results": {"notes": ["Under a small strain the magnetic atoms' orbitals changed their filling, so the response couldn't be followed.", "The remaining notes are on the crystal's structure and ground state.", "The crystal's structure is within 0.1 Å of space group Imma.", "The crystal's relaxation began in space group Fd-3m with 14 atoms in the primitive cell, and didn't keep that symmetry.", "The magnetic order is undecided, since the lowest states are too close to rank with confidence.", "In rougher runs, whose k-points may differ, another magnetic order has nearly the lowest one's energy, and a gap in r²SCAN+U that is about 0.5 eV narrower."]}, "run_times": {"this_calculation": ["r²SCAN+U finite-difference Γ-point phonons with their ground state (28 atoms, 72 k-points, spin-polarised): 6.7 min on one H100 GPU.", "r²SCAN+U single point with Berry-phase polarisation, 28 runs (28 atoms, spin-polarised): from 89 s to 9.3 min (both of those: 100 k-points) on 16 vCPUs, summing to 1.9 h.", "r²SCAN+U single point with Berry-phase polarisation, 4 runs (28 atoms, 100 k-points, spin-polarised): 21 to 31 s each on one H100 GPU, summing to 1.8 min.", "HSE06 single point (28 atoms, 3×3×3 k-mesh, spin-polarised): 3.5 min on 16 vCPUs (AMD EPYC).", "HSE06 DFPT permittivity and Born charges with their ground state (28 atoms, 3×3×3 k-mesh, spin-polarised): 21 min on 32 vCPUs (Intel Xeon).", "Together these used 42 vCPU-hours and 8.6 min of an H100."]}}